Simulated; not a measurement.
{"formula": "AgPdTe", "space_group": "P4/nmm", "property": "plasma frequency and Fermi velocity", "method": {"name": "r²SCAN", "program": "The DFT code and BoltzTraP2 26.3.1", "known_error": "In our tests on 28 metals, its plasma frequencies missed the measured ones by 13% in the median and were mostly too high, most of all in the magnets Fe and FeSn, at 1.7 and 2.6 times the measured."}, "notes": ["BoltzTraP2 interpolated the bands from 168 irreducible k-points. The sums over the Fermi surface are at 300 K, without spin–orbit coupling. The plasma frequency is Drude's, unscreened. All electrons are taken to have one mean free path λ, which isn't calculated. Correlations that make electrons heavier are left out."], "values": {"plasma_frequency_eV": 4.46, "rms_fermi_velocity_1e5_m_per_s": 5.89, "resistivity_times_mean_free_path_1e-16_ohm_m2": 14.7, "lowest_plasma_frequency_eV": 4.3, "highest_plasma_frequency_eV": 4.54, "resistivity_times_mean_free_path_along_best_axis_1e-16_ohm_m2": 14.3, "resistivity_times_mean_free_path_along_worst_axis_1e-16_ohm_m2": 15.6}, "structure": {"origin_choice": 2, "cell": {"a": 4.409, "c": 6.372}, "sites": [["Ag", "2c", 0.25, 0.25, 0.289], ["Pd", "2a", 0.75, 0.25, 0], ["Te", "2c", 0.25, 0.25, 0.7345]], "relaxed_in": "r²SCAN", "starting_structure": "a calculated one from the Alexandria database"}, "ground_state": {"method": "r²SCAN", "program": "dft", "energy_above_hull_meV_per_atom": 62, "magnetic_order": "none"}, "notes_on_the_results": {"notes": ["The plasma frequency is 4.54 eV in the ab plane and 4.30 along c, with a root mean square of 4.46. On their own k-mesh, these sums have 0.45 states per eV and atom at the Fermi level.", "The resistivity times λ is 14.3 × 10⁻¹⁶ Ω m² in the ab plane and 15.6 along c, with a harmonic mean of 14.7."]}, "run_times": {"this_property": ["r²SCAN single point with band energies, 2 runs (6 atoms, 384 k-points): 13 s (bands at 72 k-points) and 13 s (bands at 168 k-points) on 4 vCPUs (AMD EPYC).", "r²SCAN single point with band energies (6 atoms, 384 k-points, bands at 320 k-points): 11 s on 16 vCPUs (AMD EPYC).", "BoltzTraP2, band interpolation and Boltzmann transport, 2 runs (6 atoms, 4 bands): 4 s (72 irreducible k-points) and 4 s (168 irreducible k-points) on 4 vCPUs (AMD EPYC).", "Together these used 5.2 vCPU-minutes."]}}